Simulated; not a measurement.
{"formula": "HfVSi", "space_group": "I4/mmm", "property": "orbital make-up of the electronic states", "method": {"name": "r²SCAN, with Löwdin's projections of the states", "program": "our DFT code", "known_error": "In our tests on 61 crystals, our DFT code and VASP agreed within 0.05 eV on a centre and 1 point on a share nine times in ten, but another choice of orbitals often changes a share by 10 to 60% of itself, and typically moves a centre by 0.1 eV, or by 0.3 for an early metal's d and 0.7 for a metal's p."}, "notes": ["Our DFT code projects the states on free atoms' orbitals, made orthogonal by Löwdin's method, and our own script averages over energy, so counts and shares are approximate.", "A shell's centre is the mean energy of the middle 80% of its filled states, over all its element's atoms, and its marks are the means around their 10% and 90% points. Its count includes its share of the bonds, so a formally empty shell has one too.", "Energies are from the Fermi level, and states are counted down to −17 eV. A shell may have gaps between its marks, so its centre is a mean and needn't be a level. Weight in a distant band can pull a mark far out, and the centre too.", "Densities of states are of both spins, and are converged to about 5%, except beside narrow peaks and in dips. Those at the Fermi level are averaged over about 0.1 eV, so beside a steep edge they take in its tail.", "The rest of the states lies in shells that aren't named, such as most elements' outer s, or in no orbital, as between the atoms. Most metals' empty p shells aren't projected on, so their neighbours' counts and shares take in part of that weight.", "These states are calculated without spin–orbit coupling, which would split Hf 5d."], "caution": "The crystal's structure or ground state is in some doubt; see the notes after the results.", "structure": {"cell": {"a": 3.665, "c": 14.221}, "sites": [["Hf", "4e", 0, 0, 0.1774], ["V", "4c", 0, 0.5, 0], ["Si", "4e", 0, 0, 0.3729]], "relaxed_in": "r²SCAN", "starting_structure": "a guess, made by putting other elements into a known structure and scaling its cell"}, "values": {"filled_shells": {"Hf 5d": {"electrons_per_atom": 3.2, "centre_eV": -2.11, "lower_mark_eV": -6.2, "upper_mark_eV": -0.5}, "V 3d": {"electrons_per_atom": 4.0, "centre_eV": -1.61, "lower_mark_eV": -3.9, "upper_mark_eV": -0.4}, "Si 3p": {"electrons_per_atom": 3.1, "centre_eV": -3.15, "lower_mark_eV": -5.2, "upper_mark_eV": -1.4}}, "states_at_the_fermi_level_per_eV_per_atom": 0.41, "mean_states_per_eV_per_atom_in_ranges_from_the_fermi_level": {"−1.5 to 0 eV": 0.9, "−0.3 to 0 eV": 0.51, "0 to 0.3 eV": 0.38, "0 to 1.5 eV": 0.58}, "shares_at_the_fermi_level_percent": {"V 3d": 53, "Hf 5d": 32, "Si 3p": 10, "the rest": 5}, "states_at_the_fermi_level_per_eV_per_atom_of_its_element": {"Hf 5d": 0.39, "V 3d": 0.66, "Si 3p": 0.12}}, "ground_state": {"method": "r²SCAN", "program": "our DFT code", "energy_above_hull_meV_per_atom": 18, "magnetic_order": "antiferromagnetic", "kind_of_order_is_decided_in_this_method": false}, "notes_on_the_results": {"notes": ["Within 1.5 eV of the Fermi level the density of states, per eV and atom and averaged over about 0.1 eV, is highest (1.36) at −0.85 eV. It stays above half of that from −1.33 to −0.28 eV. Within 1.5 eV of the Fermi level it is lowest (0.32) at +0.55 eV.", "The remaining notes are on the crystal's structure and ground state.", "The crystal lies 18 meV per atom above another structure of this formula, one from the Materials Project in space group P4/nmm.", "The magnetic order is undecided, since the lowest states are too close to rank with confidence. Only some starts reach its moments, and DFT often gives such a metal moments that the real one lacks, so this one's may not be real."]}, "run_times": {"this_property": ["Our DFT code, r²SCAN single point with density of states (12 atoms, 300 k-points, 1,620-point k-mesh for the density of states, spin-polarised): 53 s on 16 vCPUs (AMD EPYC)."]}}